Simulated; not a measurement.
{"formula": "TiVPt2", "space_group": "P4/mmm", "property": "optical response and colour of a metal", "method": {"name": "r²SCAN", "program": "dft", "known_error": "In our tests on 21 metals, its reflectance near 633 nm missed the measured one by 4 percentage points in the median, but by 19 to 28 in copper, TiN and AuAl₂, and in an earlier test by 38 in VN."}, "notes": ["The spectrum is that of independent particles, without local fields or spin–orbit coupling. The free electrons' damping isn't calculated, but taken as 0.1 eV. The transitions between bands are smeared by 0.1 eV, and their lifetimes, which would smooth peaks and dips, are left out.", "A reflectance is a flat surface's at normal incidence, and the colour is that of its mirror reflection in daylight. They and ε are means over polarisations. The film is free-standing and has that mean ε, and the sunlight is AM1.5G. The sphere is far smaller than the wavelength, and a value for a range is a mean over photon energy.", "These are the figures of the magnetic order that is given, and can change much with that order. The plasma energy and colour can be far off if the moments are false. Its magnetic order, with its orbitals, has less symmetry than the structure, and so adds to any difference between polarisations. Domains, or warmth, would average that part out.", "The lowest plasmon is taken as the first energy at which ε₁ rises through zero with an ε₂ under 2, or under 5 if that zero is sharp. The strongest peak of energy loss can lie far higher. Over 8 eV ε₁ often grazes zero, so the plasmon can be many eV wide, and another zero could have counted. Its energy hasn't been tested against measurement.", "The remaining notes are on the crystal's structure and ground state.", "r²SCAN can give a metal moments that are too large, or that the real one lacks, and can choose the wrong order."], "caution": "The crystal's structure or ground state is in some doubt; see the notes after the results.", "structure": {"cell": {"a": 3.913, "c": 3.883}, "sites": [["Ti", "1a", 0, 0, 0], ["V", "1c", 0.5, 0.5, 0], ["Pt", "2e", 0, 0.5, 0.5]], "relaxed_in": "r²SCAN", "starting_structure": "a calculated one from the Alexandria database"}, "values": {"unscreened_plasma_energy_of_free_electrons_eV": 4.03, "polarisation_of_plasmon_and_onset": "along c", "lowest_plasmon_eV": 12.27, "interband_onset_eV": null, "reflectance_percent": {"450 nm": 55, "550 nm": 60, "633 nm": 64, "650 nm": 64}, "permittivity_at_633_nm": {"ε1": -5.1, "ε2": 35}, "interband_ε2": {"0.5 eV": 37, "0.75 eV": 39, "1 eV": 34, "1.25 eV": 38, "1.5 eV": 45, "2 eV": 33, "3 eV": 20, "5 eV": 11}, "plasmonic_quality_−ε1/ε2_at_633_nm": 0.15, "colour_CIELAB": {"L*": 82, "a*": 1, "b*": 5, "C*": 5}, "sunlight_absorbed_by_an_opaque_piece_percent": 39, "daylight_through_a_10_nm_film_percent": 16, "width_of_hyperbolic_range_eV": null, "absorption_of_a_small_sphere_in_water_um2_per_um3": {"400 to 700 nm": 11, "700 to 1350 nm": 3.2}, "mean_interband_ε2_from_800_to_2500_nm": 38}, "ground_state": {"method": "r²SCAN", "program": "dft", "energy_above_hull_meV_per_atom": 0, "magnetic_order": "antiferromagnetic"}, "notes_on_the_results": {"notes": ["The free electrons' plasma energy is 4.03 eV (3.7 across c and 4.6 along c). The plasmon is given for light polarised along c, where the crystal conducts best. That polarisation's ε₁ first rises through zero at 1.26 eV, but with an ε₂ of 23 that is too damped to count as a plasmon. The lowest zero that is sharp, or has little loss, is the plasmon at 12.27 eV.", "Up to 8 eV, the mean ε₂ of the transitions between bands has a local peak of 51 at 1.6 eV. For light polarised along c, the ε₂ of the transitions between bands is already over 1 at 0.3 eV, the lowest energy that is looked at, so no onset is given. A clear window, in which it stays under 1 just above the plasmon, is looked for only where the plasmon lies under 5 eV.", "At 633 nm, by axis, ε is −8.6 + 41i across c and 1.9 + 23i along c. Depending on the polarisation, the reflectance runs from 55 to 70%, a contrast of 15 points.", "The absorption of a small sphere of it in water has no strong, clear peak between 0.5 and 5 eV, but rises to 52 μm² per μm³ by 5 eV. The sphere's plasmon needs ε₁ near −3.5 and a small ε₂.", "From 2.73 eV to 4.67 eV, ε₁ is negative for one polarisation and positive for another, and that is the widest of several such stretches. But to count as hyperbolic it has to be larger in size than ε₂ in both, and no such range is 0.05 eV wide. Within that stretch it comes nearest at 3.78 eV, where ε is −5.6 + 15i across c and 5.2 + 13i along c.", "The order of its spins splits polarisations that the structure makes alike, so its contrast between polarisations and any hyperbolic range may owe something to that order, and aren't given as values.", "The remaining notes are on the crystal's structure and ground state.", "In its magnetic order, a distortion strains the crystal by up to 0.3%, which is averaged out in the structure that is given."]}, "run_times": {"this_property": ["r²SCAN single point with independent-particle optics (8 atoms, 800 k-points, 200-point k-mesh for the optics, 139 bands, k·p interpolation between the k-points, spin-polarised): 65 s on 16 vCPUs (AMD EPYC)."]}}